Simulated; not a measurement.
{"formula": "YbAs", "space_group": "Fm-3m", "property": "relaxed structure and ground state", "method": {"name": "HSEsol", "program": "dft", "in_general": "The crystal is relaxed with density functional theory in a plane-wave PAW code, using HSEsol, a hybrid of PBEsol with a quarter of exact exchange at short range, with spin. DFT starts from a learned potential's guess (PET-MAD or PET-OMat) where that lies near the starting structure, and from the starting structure too where the guess goes far. A few collinear magnetic orders are tried wherever a moment survives, and the relaxation keeps the starting symmetry unless such an order lowers it. All this is at 0 K, for perfectly ordered crystals, without zero-point energy, spin–orbit coupling, a Hubbard U or long-range dispersion forces. Here r²SCAN relaxes each crystal first and searches its magnetic orders. HSEsol then relaxes it again on a coarser k-mesh, and its energy is corrected to the usual mesh by the change that r²SCAN shows between the two. In HSE06, where we tested it, that leaves an error of about 2 meV per atom in an insulator, and up to 20 in a metal. Where both functionals give a crystal no moments and a gap of over 0.15 eV, and r²SCAN shows that the coarser mesh displaces its structure, that is corrected in the same way.", "caveats": ["HSEsol keeps HSE06's screening length, which HSE06's authors chose partly by its agreement with 13 solids' measured band gaps."]}, "notes": ["Yb's 4f electrons are in the valence. Functionals often place such levels poorly, and we haven't tested HSEsol on them.", "HSEsol began from r²SCAN's result, and ran on a coarser k-mesh. Its energy is corrected to the usual mesh by the change that r²SCAN shows between the two, which in a metal leaves it uncertain by 5 to 20 meV per atom."], "caution": "Some of these results are doubtful; see the notes after them.", "structure": {"cell": {"a": 5.729}, "sites": [["Yb", "4a", 0, 0, 0], ["As", "4b", 0.5, 0.5, 0.5]], "relaxed_in": "HSEsol", "starting_structure": "a measured one from the Crystallography Open Database", "before_relaxation": {"space_group": "Fm-3m", "cell": {"a": 5.698}, "sites": [["Yb", "4a", 0, 0, 0], ["As", "4b", 0.5, 0.5, 0.5]]}}, "values": {"volume_Å3_per_atom": 23.5, "density_g_per_cm3": 8.76, "formation_energy_eV_per_atom": -1.123, "band_gap_eV": 0.0, "magnetic_order": "ferromagnetic", "net_spin_moment_μB_per_formula_unit": 0.66, "largest_atomic_spin_moment_μB": 0.95}, "measured": ["Measured at an unlisted temperature: a = 5.698 Å (Wyckoff, Crystal Structures, volume 1, 1963; COD 9008770). The relaxed volume is 1.6% larger."], "notes_on_the_results": {"notes": ["Relaxed YbAs: space group Fm-3m, 2 atoms in the primitive cell, 23.50 Å³ per atom, 8.76 g/cm³", "Neighbours: Yb has 6 As at 2.86 Å [YbAs₆ octahedron]. As has 6 Yb at 2.86 Å.", "Formation energy: −1.123 eV per atom, from fcc Yb (space group Fm-3m) and black As (space group Cmce; HSEsol puts this form 19 meV per atom lower than grey As).", "Magnetism: ferromagnetic, with a net moment of 0.66 μB per formula unit (μ₀M = 0.163 T). The moments within atomic spheres, whose radii are about 0.4 of each atom's shortest bond and so grow with it, are Yb 0.95 and 0.31 μB. This order is the lowest that a search in r²SCAN found from four collinear starts. In r²SCAN itself, the best order with opposed spins lies 21 meV per Yb below parallel spins.", "r²SCAN had relaxed the crystal to 24.09 Å³ per atom.", "Band gap (HSEsol): none, so it is a metal. The run keeps the crystal's symmetry, so it would miss a gap that needs orbitals or charges to order."]}, "run_times": {"this_calculation": ["r²SCAN single point, 7 runs: from 2 s (2 atoms, 10×10×10 k-mesh, light settings) to 85 s (4 atoms, 512 k-points, spin-polarised) on 4 vCPUs (AMD EPYC), summing to 2.8 min.", "r²SCAN single point, 2 runs (4 atoms, 2,268 k-points, spin-polarised): 79 to 80 s each on 16 vCPUs (AMD EPYC).", "r²SCAN relaxation, 2 runs (2 atoms, spin-polarised): 41 s (12×12×12 k-mesh, 7 steps) and 51 s (16×16×16 k-mesh, 4 steps) on 4 vCPUs (AMD EPYC).", "r²SCAN relaxation (4 atoms, 2,048 k-points, spin-polarised, 4 steps): 90 s on 16 vCPUs (AMD EPYC).", "HSEsol single point, 3 runs (spin-polarised): from 2.2 min (2 atoms, 1,024 k-points) to 47 min (4 atoms, 512 k-points) on 16 vCPUs (AMD EPYC), summing to 51 min.", "HSEsol relaxation (4 atoms, 512 k-points, spin-polarised, 6 steps): 33 min on 16 vCPUs (Intel Xeon).", "Together these used 24 vCPU-hours."]}}